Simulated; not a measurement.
{"formula": "K2UTiS6", "space_group": "Cm", "property": "refractive index and optical absorption", "method": {"name": "r²SCAN by independent particles, moved to HSE06's gap, without excitons, local fields, phonons or spin–orbit coupling", "program": "dft", "known_error": "In our tests on 54 crystals with direct gaps over 1.2 eV, it missed the refractive index measured below the gap by 3% on average, while Abbe numbers were about a quarter too high, and absorption near the edge was often only half the measured."}, "notes": ["The onsets share the error of HSE06's gap. In our three tests on gaps that end in an empty f level, HSE06 without spin–orbit coupling lay 0 to 1.1 eV above the measured optical gap.", "Coordinates of k are in the reciprocal axes of the conventional cell.", "The remaining notes are on the crystal's structure and ground state.", "The ground state's two gaps alone don't show whether spin–orbit coupling has inverted the bands.", "With spin–orbit coupling a gap in r²SCAN is usually too narrow, unless the bands are inverted, so it needn't be nearer the real one than the gap without."], "caution": "Some of these results are doubtful; see the notes after them.", "structure": {"cell": {"a": 9.894, "b": 9.898, "c": 7.001, "beta": 134.83}, "sites": [["K", "4b", 0, 0.2494, 0], ["U", "2a", 0.4872, 0, 0.4828], ["Ti", "2a", 0.9734, 0, 0.4713], ["S", "2a", 0.227, 0, 0.4644], ["S", "2a", 0.2639, 0, 0.9862], ["S", "2a", 0.7357, 0, 0.0157], ["S", "2a", 0.7808, 0, 0.549], ["S", "4b", 0.0112, 0.2463, 0.511]], "relaxed_in": "r²SCAN", "starting_structure": "a calculated one from the Alexandria database"}, "values": {"refractive_index_at_long_wavelengths": 3.44, "electronic_permittivity": 11.8, "refractive_index_at_589_nm": 2.46, "refractive_index_at_589_nm_by_polarisation": {"at 18° from c": 2.02, "along b": 2.61, "at 27° from a": 2.7}, "birefringence_at_long_wavelengths": 0.177, "birefringence_at_589_nm": 0.686, "abbe_number": null, "onset_of_direct_absorption_at_1_per_μm_eV": 1.06, "onset_above_band_gap_eV": 0.14, "onset_of_direct_absorption_at_10_per_μm_eV": 1.24, "direct_absorption_at_589_nm_per_μm": 32, "efficiency_of_an_ideal_solar_cell_0.5_μm_thick_by_direct_absorption_percent": 26.3}, "ground_state": {"method": "r²SCAN", "program": "dft", "energy_above_hull_meV_per_atom": 93, "magnetic_order": "none"}, "notes_on_the_results": {"notes": ["Every transition is moved up by 0.51 eV, which makes the least direct gap 1.04 eV, as in HSE06. The band gap in HSE06 is 0.92 eV, and without phonons nothing is absorbed between the two.", "The transition across r²SCAN's least direct gap, at a point near k = (0.01, 0, 0.15), is weak: its Kane energy 2|p|²/m is 0.06 eV, as a mean over polarisations. The first transition at that point whose mean Kane energy is 1 eV or more lies 1.74 eV higher.", "Some polarisation reaches 1 per μm at 1.04 eV, and at 1.16 eV all of them do, a spread of 0.12 eV. The first polarisation lies at 12° from a and the last at 34° from c, 89° apart.", "Up to 8 eV, the mean ε₂, smoothed by 0.1 eV, has peaks of 14 at 1.5 eV, 9.1 at 3.2 eV, 5.7 at 5.5 eV and 5.6 at 6.3 eV.", "Light of 589 nm lies above the direct gap, so the index there is the real part of a complex one, which we haven't tested and which can change fast with the wavelength. The mean index rises by 0.1932 from 656 to 486 nm, for an Abbe number of 7.6, which doesn't count, since the crystal absorbs at or near those wavelengths.", "Sunlight (AM1.5G) offers 52.0 mA/cm² above the band gap of 0.92 eV, of which a film 500 nm thick on a mirror, with no reflection at its front, absorbs 45.2 by direct transitions. With only the radiative loss of a perfect absorber with that gap, a film's efficiency would be 26.3%.", "With an empty 5f shell, the real absorption can begin far under HSE06's gap. UO₃'s begins about 1 eV under it (Wei et al., Chem. Sci. 16, 6744, 2025), and uranyl salts absorb from 2.5 eV (Skrodzki et al., Sci. Rep. 8, 11629, 2018), though our HSE06 gives UO₂F₂ a gap of 5.0 eV. If p, d or f levels of uranium form a band edge, spin–orbit coupling mixes them, which can brighten a weak or forbidden transition, though not one that parity forbids, and can shrink the spread between polarisations. r²SCAN misplaces the f levels of uranium, so the transitions from or to them are unreliable.", "Spin–orbit coupling, which is left out, narrows the least direct gap by 0.13 eV, and may move the onsets by as much.", "The remaining notes are on the crystal's structure and ground state.", "In r²SCAN, a gap as narrow as this crystal's is often half the real one, or less."]}, "run_times": {"this_property": ["HSE06 single point with band energies (10 atoms, 4×4×4 k-mesh, bands at 2 k-points): 2.3 min on 16 vCPUs (Intel Xeon).", "HSE06 single point (10 atoms, 4×4×4 k-mesh): 77 s on 16 vCPUs (Intel Xeon).", "r²SCAN single point with independent-particle optics (10 atoms, 5×5×5 k-mesh, 102 bands, k·p interpolation between the k-points): 77 s on 4 vCPUs (Intel Xeon).", "r²SCAN single point with independent-particle optics (10 atoms, 5×5×5 k-mesh, 1 k-point for the optics, 33 empty bands): 40 s on 4 vCPUs (Intel Xeon).", "Together these used 65 vCPU-minutes."]}}